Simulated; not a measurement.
{"formula": "Rb2TcBr5Cl", "space_group": "I4mm", "property": "relaxed structure and formation energy", "method": {"name": "r²SCAN+rVV10", "program": "dft"}, "notes": ["A learned potential took the relaxation's first steps, and DFT finished it. No distortion of lower symmetry was looked for, except any that an order of spins or orbitals brings, so the crystal may be unstable against one.", "The hull is built from a list of measured and predicted phases of these elements, in the same method. Most of those were relaxed by a learned potential and then loosely by DFT, which in a few left the potential's cell as it was.", "In our tests the cohesive energies of 22 transition metals missed by 0.4 eV per atom on average, and a compound carries its elements' errors in proportion.", "The density takes Tc's mass number as 98.", "A label such as Br1 counts that element's sites, in the structure's order.", "The formation energy is relative to bcc Rb, hcp Tc, solid Br₂ and Cl₂ molecules.", "Our list of phases has no other structure of this formula, so none was compared.", "Technetium has no stable isotope, so this crystal is radioactive.", "Its gap is called direct or indirect in the zone of the magnetic cell, which is twice as large as the crystal's primitive cell and folds its bands.", "Without a U, the gap in r²SCAN+rVV10 of a compound with moments on an open d shell can be several times too narrow.", "r²SCAN+rVV10 can choose the wrong magnetic order, or give one to a crystal that really has none."], "values": {"formation_energy_eV_per_atom": -1.383, "energy_above_hull_meV_per_atom": 3, "cohesive_energy_eV_per_atom": 3.28, "band_gap_eV": 1.84, "gap_is_direct": true, "least_direct_gap_eV": 1.84, "density_g_per_cm3": 4.24, "volume_Å3_per_atom": 30.63, "magnetic_order": "antiferromagnetic", "kind_of_order_is_decided_in_this_method": true, "net_moment_μB_per_formula_unit": 0.0, "dimensions_of_bonding": 3, "is_polar": true, "nearest_neighbours_Å": {"Tc–Cl": 2.37, "Tc–Br": 2.51, "Rb–Br": 3.65}, "neighbours": {"Rb": "10 Br (8 at 3.65 and 2 at 3.66 Å) and 2 Cl at 3.66 Å [RbBr₁₀Cl₂ cuboctahedron]", "Tc": "1 Cl at 2.37 Å and 5 Br (1 at 2.51 and 4 at 2.52 Å) [TcClBr₅ octahedron]", "Br1": "1 Tc at 2.51 Å and 4 Rb at 3.66 Å", "Br2": "1 Tc at 2.52 Å and 4 Rb at 3.65 Å", "Cl": "1 Tc at 2.37 Å and 4 Rb at 3.66 Å"}, "lowest_mixture_of_other_formulas": [{"formula": "Rb2TcBr6", "space_group": "Fm-3m", "share_of_atoms": 0.833, "formation_energy_eV_per_atom": -1.314, "structure_is_by_analogy": true}, {"formula": "Rb2TcCl6", "space_group": "Fm-3m", "share_of_atoms": 0.167, "formation_energy_eV_per_atom": -1.752, "structure_is_from": "the Materials Project"}], "energy_above_that_mixture_meV_per_atom": 3}, "structure": {"cell": {"a": 7.319, "c": 10.292}, "sites": [["Rb", "4b", 0, 0.5, 0], ["Tc", "2a", 0, 0, 0.2486], ["Br", "2a", 0, 0, 0.4925], ["Br", "8c", 0.2434, 0.2434, 0.25], ["Cl", "2a", 0, 0, 0.0186]], "relaxed_in": "r²SCAN+rVV10", "before_relaxation": {"source": "a calculated one from the Alexandria database", "space_group": "I4mm", "cell": {"a": 7.582, "c": 10.687}, "sites": [["Rb", "4b", 0, 0.5, 0], ["Tc", "2a", 0, 0, 0.249], ["Br", "2a", 0, 0, 0.4862], ["Br", "8c", 0.237, 0.237, 0.2499], ["Cl", "2a", 0, 0, 0.0265]]}}, "notes_on_the_results": {"on_the_method": {"known_error": "On compounds with a large volume per atom in our tests, it missed measured formation enthalpies by 0.06 eV per atom and volumes by 1.7% on average. Its competing phases and elements may have used any of our builds. Put on one zero, their energies agreed within 0.13 meV per atom in nine of ten, but about one magnetic run in fifty ended in another state."}}, "run_times": {"relaxation_and_ground_state": ["The learned potential PET-MAD, first guess at the structure, which DFT may not use (9 atoms): 15 s on 4 vCPUs (AMD EPYC).", "r²SCAN+rVV10 single point, 7 runs: from 8 s (9 atoms, 75 k-points, light settings) to 21 s (9 atoms, 144 k-points, spin-polarised) on 4 vCPUs (AMD EPYC), summing to 84 s.", "r²SCAN+rVV10 single point, 4 runs (18 atoms, spin-polarised): from 9 s (32 k-points, light settings) to 21 s (72 k-points) on 16 vCPUs, summing to 50 s.", "r²SCAN+rVV10 relaxation (9 atoms, 75 k-points, spin-polarised, 4 steps): 11 s on 16 vCPUs (AMD EPYC).", "r²SCAN+rVV10 single point with band energies, 2 runs (18 atoms, 72 k-points, spin-polarised): 27 s (bands at 19 k-points) and 49 s (bands at 43 k-points) on 16 vCPUs (AMD EPYC).", "Together these used 43 vCPU-minutes."]}}